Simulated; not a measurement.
{"formula": "K4Ag3Cl10", "space_group": "I4/mmm", "property": "relaxed structure and formation energy", "method": {"name": "r²SCAN+rVV10", "program": "dft"}, "notes": ["A learned potential took the relaxation's first steps, and DFT finished it. No distortion of lower symmetry was looked for, except any that an order of spins or orbitals brings, so the crystal may be unstable against one.", "The hull is built from a list of measured and predicted phases of these elements, in the same method. Most of those were relaxed by a learned potential and then loosely by DFT, which in a few left the potential's cell as it was.", "In our tests the cohesive energies of 22 transition metals missed by 0.4 eV per atom on average, and a compound carries its elements' errors in proportion.", "The states at the Fermi level are averaged over about 0.1 eV.", "A label such as K1 counts that element's sites, in the structure's order.", "The formation energy is relative to bcc K, fcc Ag and Cl₂ molecules.", "Our list of phases has no other structure of this formula, so none was compared."], "caution": "Some of these results are doubtful; see the notes after them.", "values": {"formation_energy_eV_per_atom": -1.427, "energy_above_hull_meV_per_atom": 11, "cohesive_energy_eV_per_atom": 2.98, "band_gap_eV": 0.0, "states_at_fermi_level_per_eV_per_atom": 0.25, "unenhanced_sommerfeld_coefficient_mJ_per_K2_per_mol_of_atoms": 0.59, "density_g_per_cm3": 3.11, "volume_Å3_per_atom": 26.21, "magnetic_order": "none", "dimensions_of_bonding": 3, "is_polar": false, "nearest_neighbours_Å": {"Ag–Cl": 2.51, "K–Cl": 3.06}, "neighbours": {"K1": "9 Cl (1 at 3.06, 4 at 3.29 and 4 at 3.58 Å)", "K2": "12 Cl (4 at 3.49 and 8 at 3.55 Å) [KCl₁₂ cuboctahedron]", "Ag1 and Ag2": "6 Cl at 2.51 to 2.54 Å [AgCl₆ octahedron]", "Cl1, Cl2 and Cl4": "2 Ag at 2.51 to 2.53 Å (175 to 180° apart) and 4 K at 3.29 to 3.55 Å", "Cl3": "1 Ag at 2.54 Å and 5 K (1 at 3.06 and 4 at 3.58 Å)"}, "lowest_mixture_of_other_formulas": [{"formula": "KAgCl3", "space_group": "Pnma", "share_of_atoms": 0.882, "formation_energy_eV_per_atom": -1.326, "structure_is_from": "Alexandria"}, {"formula": "KCl", "space_group": "Fm-3m", "share_of_atoms": 0.118, "formation_energy_eV_per_atom": -2.288, "structure_is_from": "the Materials Project"}], "energy_above_that_mixture_meV_per_atom": 11}, "structure": {"cell": {"a": 5.014, "c": 35.45}, "sites": [["K", "4e", 0, 0, 0.3004], ["K", "4e", 0, 0, 0.4316], ["Ag", "2a", 0, 0, 0], ["Ag", "4e", 0, 0, 0.1423], ["Cl", "4c", 0, 0.5, 0], ["Cl", "4e", 0, 0, 0.0709], ["Cl", "4e", 0, 0, 0.2141], ["Cl", "8g", 0, 0.5, 0.1394]], "relaxed_in": "r²SCAN+rVV10", "before_relaxation": {"source": "a calculated one from the Alexandria database", "space_group": "I4/mmm", "cell": {"a": 5.111, "c": 36.182}, "sites": [["K", "4e", 0, 0, 0.2996], ["K", "4e", 0, 0, 0.431], ["Ag", "2a", 0, 0, 0], ["Ag", "4e", 0, 0, 0.1421], ["Cl", "4c", 0, 0.5, 0], ["Cl", "4e", 0, 0, 0.0701], ["Cl", "4e", 0, 0, 0.2136], ["Cl", "8g", 0, 0.5, 0.1391]]}}, "notes_on_the_results": {"notes": ["Through its 6 Cl, Ag1 shares corners with 6 Ag (Ag–Cl–Ag 180°). Through its 6 Cl, Ag2 shares corners with 5 Ag (Ag–Cl–Ag 175 to 180°). That count leaves out K.", "The relaxed crystal is itself among the listed phases, one from Alexandria.", "No lower state came from starting with parallel or opposed spins.", "By the formula's charges, there are holes on its Ag or its anions, which r²SCAN+rVV10 may spread too far. So the real crystal may have moments or a gap, as most other salts with such holes do in our calculations."], "on_the_method": {"known_error": "On compounds with a large volume per atom in our tests, it missed measured formation enthalpies by 0.06 eV per atom and volumes by 1.7% on average. Its competing phases and elements may have used any of our builds. Put on one zero, their energies agreed within 0.13 meV per atom in nine of ten, but about one magnetic run in fifty ended in another state."}}, "run_times": {"relaxation_and_ground_state": ["The learned potential PET-MAD, first guess at the structure, which DFT may not use (17 atoms): 14 s on 4 vCPUs (AMD EPYC).", "r²SCAN+rVV10 single point, 9 runs (17 atoms): from 15 s (49 k-points, light settings) to 41 s (49 k-points, spin-polarised, light settings) on 4 vCPUs (Intel Xeon), summing to 4.5 min.", "r²SCAN+rVV10 single point, 9 runs: from 13 s (17 atoms, 200 k-points) to 36 s (34 atoms, 32 k-points, spin-polarised, light settings) on 16 vCPUs (Intel Xeon), summing to 3.8 min.", "r²SCAN+rVV10 relaxation (17 atoms, 128 k-points, 6 steps): 20 s on 16 vCPUs (Intel Xeon).", "r²SCAN+rVV10 single point with band energies (17 atoms, 128 k-points, bands at 74 k-points): 28 s on 16 vCPUs (Intel Xeon).", "Together these used 93 vCPU-minutes."]}}